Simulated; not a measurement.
{"formula": "Ba2Pd5In4", "space_group": "Fmmm", "property": "orbital make-up of the electronic states", "method": {"name": "r²SCAN, with Löwdin's projections of the states", "program": "our DFT code", "known_error": "In our tests on 61 crystals, our DFT code and VASP agreed within 0.05 eV on a centre and 1 point on a share nine times in ten, but another choice of orbitals often changes a share by 10 to 60% of itself, and typically moves a centre by 0.1 eV, or by 0.3 for an early metal's d and 0.7 for a metal's p."}, "notes": ["Our DFT code projects the states on free atoms' orbitals, made orthogonal by Löwdin's method, and our own script averages over energy, so counts and shares are approximate.", "A shell's centre is the mean energy of the middle 80% of its filled states, over all its element's atoms, and its marks are the means around their 10% and 90% points. Its count includes its share of the bonds, so a formally empty shell has one too.", "Energies are from the Fermi level, and states are counted down to −12 eV, or −17 for Ba 5p, In 5s and In 5p. A shell may have gaps between its marks, so its centre is a mean and needn't be a level. Weight in a distant band can pull a mark far out, and the centre too.", "Densities of states are of both spins, and are converged to about 5%, except beside narrow peaks and in dips. Those at the Fermi level are averaged over about 0.1 eV, so beside a steep edge they take in its tail.", "The rest of the states lies in shells that aren't named, such as most elements' outer s, or in no orbital, as between the atoms. Most metals' empty p shells aren't projected on, so their neighbours' counts and shares take in part of that weight.", "The empty d shell of Ba is projected on for the shares, and not for the counts.", "The d shell of Ba is wide enough to take in part of the neighbours' states, so its weight at the Fermi level can be too high.", "These states are calculated without spin–orbit coupling, which would split Ba 5p and In 5p."], "values": {"filled_shells": {"Ba 5p": {"electrons_per_atom": 5.9, "centre_eV": -13.93, "lower_mark_eV": -14.1, "upper_mark_eV": -13.4}, "Pd 4d": {"electrons_per_atom": 9.4, "centre_eV": -2.94, "lower_mark_eV": -4.1, "upper_mark_eV": -2.0}, "In 5s": {"electrons_per_atom": 1.3, "centre_eV": -5.77, "lower_mark_eV": -7.5, "upper_mark_eV": -1.6}, "In 5p": {"electrons_per_atom": 2.2, "centre_eV": -2.62, "lower_mark_eV": -6.2, "upper_mark_eV": -0.4}}, "states_at_the_fermi_level_per_eV_per_atom": 0.43, "mean_states_per_eV_per_atom_in_ranges_from_the_fermi_level": {"−1.5 to 0 eV": 0.4, "−0.3 to 0 eV": 0.47, "0 to 0.3 eV": 0.45, "0 to 1.5 eV": 0.51}, "shares_at_the_fermi_level_percent": {"In 5p": 40, "Pd 4d": 29, "Ba 5d": 16, "In 5s": 5, "the rest": 10}, "states_at_the_fermi_level_per_eV_per_atom_of_its_element": {"Ba 5d": 0.38, "Pd 4d": 0.28, "In 5s": 0.062, "In 5p": 0.47}}, "structure": {"cell": {"a": 6.129, "b": 10.471, "c": 16.369}, "sites": [["Ba", "8i", 0, 0, 0.367], ["Pd", "4a", 0, 0, 0], ["Pd", "8e", 0.25, 0.25, 0], ["Pd", "8f", 0.25, 0.25, 0.25], ["In", "16m", 0, 0.1621, 0.1275]], "relaxed_in": "r²SCAN", "starting_structure": "a calculated one from the Alexandria database"}, "ground_state": {"method": "r²SCAN", "program": "our DFT code", "energy_above_hull_meV_per_atom": 47, "magnetic_order": "none"}, "notes_on_the_results": {"notes": ["Within 1.5 eV of the Fermi level the density of states, per eV and atom and averaged over about 0.1 eV, is highest (0.61) at +0.70 eV. Within 1.5 eV of the Fermi level it is lowest (0.28) at −0.55 eV."]}, "run_times": {"this_property": ["Our DFT code, r²SCAN single point with density of states, 2 runs (11 atoms, 7×7×7 k-mesh, 13×13×13 k-mesh for the density of states): 46 to 49 s each on 16 vCPUs (AMD EPYC).", "Of these, the runs added for the analysis of the shells (methods run: r²SCAN) used 13 vCPU-minutes.", "Of these, the runs added for the analysis of the Fermi level (methods run: r²SCAN) used 12 vCPU-minutes.", "A calculation may also rest on runs that weren't added for it."]}}